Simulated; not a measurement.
{"formula": "CaSc4Sb5", "space_group": "Immm", "property": "Bader charges", "method": {"name": "r²SCAN+rVV10, with Bader's analysis of the density", "program": "our DFT code", "known_error": "In our tests on over 100 crystals, our DFT code's and VASP's mean charges of an element differed by 0.01 e in the median, and by about 0.3 e at most, in perchlorates, where our DFT code's match a calculation with all the electrons."}, "notes": ["Sites are numbered by element in the order of the structure's list, and are given only where an element's atoms differ by 0.05 e or more.", "A Bader charge is not an oxidation state: in a salt it's usually smaller, and in an alloy it also counts how the atoms share the space.", "Our own script averages the atoms' charges, and gives any maximum of the density on a bond between two like atoms of a non-metal or metalloid to those atoms.", "Electrons between the atoms, as in an electride, count as an atom's unless the density has a maximum there.", "The values leave out spin–orbit coupling."], "values": {"mean_charges_e": {"Ca": 1.37, "Sc": 1.59, "Sb": -1.54}, "charges_of_unlike_sites_e": {"Sb1": -1.61, "Sb2": -1.53, "Sb3": -1.52}, "mean_basin_volumes_Å3": {"Ca": 13.9, "Sc": 12.4, "Sb": 39.9}}, "structure": {"cell": {"a": 4.176, "b": 5.958, "c": 21.157}, "sites": [["Ca", "2a", 0, 0, 0], ["Sc", "4i", 0, 0, 0.2035], ["Sc", "4i", 0, 0, 0.4015], ["Sb", "2d", 0.5, 0, 0.5], ["Sb", "4j", 0.5, 0, 0.1092], ["Sb", "4j", 0.5, 0, 0.3017]], "relaxed_in": "r²SCAN+rVV10", "starting_structure": "a calculated one from the Alexandria database"}, "ground_state": {"method": "r²SCAN+rVV10", "program": "our DFT code", "energy_above_hull_meV_per_atom": 41, "magnetic_order": "none"}, "run_times": {"this_property": ["Our DFT code, r²SCAN+rVV10 single point with Bader charges (10 atoms, 336 k-points): 13 s on 16 vCPUs (AMD EPYC)."]}}